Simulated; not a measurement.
{"formula": "La2Pd4SnSi3", "space_group": "P-4m2", "property": "relaxed structure and formation energy", "method": {"name": "r²SCAN", "program": "dft", "known_error": "On alloys and other crystals with few anions or none in our tests, it missed measured formation enthalpies by 0.05 eV per atom and volumes by 1.5% on average. Its competing phases and elements may have used any of our builds. Put on one zero, their energies agreed within 0.13 meV per atom in nine of ten, but about one magnetic run in fifty ended in another state."}, "notes": ["A learned potential took the relaxation's first steps, and DFT finished it. No distortion of lower symmetry was looked for, except any that an order of spins or orbitals brings, so the crystal may be unstable against one.", "The values with spin–orbit coupling rest on a further run, with no atom moved. All the others leave it out.", "The hull is built from a list of measured and predicted phases of these elements, in the same method. Most of those were relaxed by a learned potential and then loosely by DFT, which in a few left the potential's cell as it was.", "In our tests the cohesive energies of 22 transition metals missed by 0.4 eV per atom on average, and a compound carries its elements' errors in proportion.", "The states at the Fermi level are averaged over about 0.1 eV.", "A label such as Pd1 counts that element's sites, in the structure's order.", "Our list of phases has no other structure of this formula, so none was compared.", "r²SCAN puts grey tin, the reference for Sn, about 0.1 eV per atom too far below white tin, the metal (against the real difference in Mehl et al., arXiv:2010.07168). So a metal's formation energy can be about 0.1 eV too high for each Sn atom, as our fit to measured intermetallics also finds, with a wide scatter. That changes its energy above the hull only where elemental Sn is a competing phase."], "structure": {"cell": {"a": 4.334, "c": 10.341}, "sites": [["La", "2g", 0, 0.5, 0.2421], ["Pd", "1a", 0, 0, 0], ["Pd", "1b", 0.5, 0.5, 0], ["Pd", "2g", 0, 0.5, 0.6441], ["Sn", "1c", 0.5, 0.5, 0.5], ["Si", "1d", 0, 0, 0.5], ["Si", "2g", 0, 0.5, 0.8801]], "relaxed_in": "r²SCAN", "before_relaxation": {"source": "a calculated one from the Alexandria database", "space_group": "P-4m2", "cell": {"a": 4.352, "c": 10.381}, "sites": [["La", "2g", 0, 0.5, 0.2411], ["Pd", "1a", 0, 0, 0], ["Pd", "1b", 0.5, 0.5, 0], ["Pd", "2g", 0, 0.5, 0.6449], ["Sn", "1c", 0.5, 0.5, 0.5], ["Si", "1d", 0, 0, 0.5], ["Si", "2g", 0, 0.5, 0.8793]]}}, "values": {"formation_energy_eV_per_atom": -0.887, "energy_above_hull_meV_per_atom": 47, "cohesive_energy_eV_per_atom": 5.04, "band_gap_eV": 0.0, "states_at_fermi_level_per_eV_per_atom": 0.56, "unenhanced_sommerfeld_coefficient_mJ_per_K2_per_mol_of_atoms": 1.32, "density_g_per_cm3": 7.75, "volume_Å3_per_atom": 19.42, "magnetic_order": "none", "formation_energy_with_spin_orbit_eV_per_atom": -0.886, "band_gap_with_spin_orbit_eV": 0.0, "states_at_fermi_level_with_spin_orbit_per_eV_per_atom": 0.56, "dimensions_of_bonding": 3, "is_polar": false, "nearest_neighbours_Å": {"Pd–Si": 2.44, "Pd–Sn": 2.63, "La–Pd": 3.28}, "neighbours": {"La": "8 Pd (4 at 3.28 and 4 at 3.31 Å), 6 Si (4 at 3.31 and 2 at 3.44 Å) and 2 Sn at 3.44 Å [1 more Si at 3.74 Å]", "Pd1 and Pd2": "4 Si at 2.50 Å, 4 Pd at 3.06 Å and 4 La at 3.31 Å", "Pd3": "3 Si (1 at 2.44 and 2 at 2.63 Å), 2 Sn at 2.63 Å and 4 La at 3.28 Å", "Sn": "4 Pd at 2.63 Å, 4 Si at 3.06 Å and 4 La at 3.44 Å [distorted cuboctahedron]", "Si1": "4 Pd at 2.63 Å, 4 Sn at 3.06 Å and 4 La at 3.44 Å [distorted cuboctahedron]", "Si2": "5 Pd (1 at 2.44 and 4 at 2.50 Å) and 4 La at 3.31 Å [1 more La at 3.74 Å]"}, "shortest_distances_of_other_pairs_Å": {"Si–Si": 3.94}, "lowest_mixture_of_other_formulas": [{"formula": "LaPd2Si2", "space_group": "I4/mmm", "share_of_atoms": 0.75, "formation_energy_eV_per_atom": -0.958, "structure_is_from": "the Materials Project"}, {"formula": "LaPd2Sn2", "space_group": "P4/nmm", "share_of_atoms": 0.25, "formation_energy_eV_per_atom": -0.861, "structure_is_by_analogy": true}], "energy_above_that_mixture_meV_per_atom": 47}, "notes_on_the_results": {"notes": ["The formation energy is relative to double hcp La, fcc Pd (ferromagnetic in r²SCAN, unlike the real metal; the moments lower that metal by about 10 meV per Pd atom), grey Sn and diamond Si.", "No lower state came from starting with parallel or opposed spins."]}, "run_times": {"relaxation_and_ground_state": ["The learned potential PET-MAD, first guess at the structure, which DFT may not use (10 atoms): 12 s on 4 vCPUs (AMD EPYC).", "r²SCAN single point, 9 runs (10 atoms): from 11 s (196 k-points, light settings) to 24 s (432 k-points) on 4 vCPUs (AMD EPYC), summing to 2.6 min.", "r²SCAN single point, 3 runs (20 atoms, spin-polarised, light settings): from 21 s (98 k-points) to 37 s (128 k-points) on 16 vCPUs (AMD EPYC), summing to 80 s.", "r²SCAN relaxation (10 atoms, 196 k-points, 6 steps): 34 s on 4 vCPUs (AMD EPYC).", "r²SCAN relaxation (10 atoms, 432 k-points, 5 steps): 19 s on 16 vCPUs (AMD EPYC).", "r²SCAN single point with band energies (10 atoms, 256 k-points, bands at 115 k-points): 17 s on 16 vCPUs (AMD EPYC).", "r²SCAN single point with density of states (10 atoms, 147 k-points, 1,176-point k-mesh for the density of states): 15 s on 16 vCPUs (AMD EPYC).", "r²SCAN+SOC single point with density of states (10 atoms, 147 k-points, 1,176-point k-mesh for the density of states): 51 s on 16 vCPUs (Intel Xeon).", "Together these used 62 vCPU-minutes."]}}